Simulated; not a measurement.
{"material": "amorphous Si₅₄B₄₆ oxide", "family": "silicate glasses and oxynitrides", "design": {"base": "B", "second": "Si", "second_percent": 54, "third": null, "third_percent": 0, "fourth": null, "fourth_percent": 0, "nitrogen": 0}, "nominal_atomic_percent": {"B": 16.61, "O": 63.9, "Si": 19.49}, "method": "One cell of this glass, which learned potentials quenched from the melt and DFT then relaxed. One cell's values scatter about the glass's. Springs kept the hot anions from pairing. So fast a quench leaves more disorder than a real glass has, and the composition may really crystallise or unmix. VASP then calculated the cells in r²SCAN+rVV10 at one k-point, without spin. A cell counts as relaxed if no force is over 0.15 eV/Å. A learned potential proposes how the ions follow a strain or a field, and directions in which it slides are pinned. That can leave one cell's modulus a fifth too high. The moduli are Voigt's averages, an upper bound. Neighbours are counted within 1.32 times the cation's usual distance to its three nearest anions, and their means are over the cations. The mean bond length averages each kind of bond's median. The formation energy is from the elements' crystals and molecules, whose runs had their own cutoff and k-meshes, with no correction. The electrons' responses are plain r²SCAN's. The spectrum is of independent electrons on a finer mesh, with the empty bands raised by HSE06's shift. Tauc's line is fitted where α is 30,000 to 200,000 per cm, and no gap is given where it ends well below the cells' lowest transitions. The index is at 633 nm, from ε∞ in a finite field, with that spectrum's dispersion.", "check_against_measurements": {"summary": "Against measurements on dense films and bulk glasses of oxides and oxynitrides, this method's mean error, and its root-mean-square error in a change, were: density 1% low and 5% (45 cases); Young's modulus 18% low and 21% (29 cases); index 1% high and 3% (34 cases); dielectric constant κ 3% low and 37% (76 cases); Tauc gap 13% low and 23% (31 cases, and 1 with no value). Over amorphous materials of all sorts, they were 1% high and 2% for 50 bond lengths, and 1% high and 13% for 53 coordination numbers. No formation energy or thermal conductivity was compared.", "properties": {"density": {"bar": "met", "least_change_taken_as_resolved": "12%"}, "Young's modulus": {"bar": "missed, with an error in a change of 21% (23% among films), against a bar of 11% and 64% for predicting no change", "least_change_taken_as_resolved": "26%"}, "refractive index": {"bar": "missed, with an error in a change of 4.1% among films, against a bar of 3.5% and 19% for predicting no change", "least_change_taken_as_resolved": "7%"}, "dielectric constant κ": {"bar": "missed, with an error in a change of 37% (45% among films), against a bar of 15% and 90% for predicting no change", "least_change_taken_as_resolved": "57%"}, "Tauc gap": {"bar": "missed, with an error in a change of 23%, against a bar of 9% and 39% for predicting no change", "least_change_taken_as_resolved": "26%"}, "mean bond length": {"bar": "missed, with an error in a change of 2.7% among films, against a bar of 2% and 22% for predicting no change", "least_change_taken_as_resolved": "4%"}, "mean coordination number": {"bar": "missed, with an error in a change of 13% (15% among films), against a bar of 10% and 69% for predicting no change", "least_change_taken_as_resolved": "17%"}}}, "atoms_in_the_cell": {"B": 16, "O": 62, "Si": 19}, "density_g_per_cm3": 2.021, "youngs_modulus_gpa": 28.856, "mean_coordination": 3.543, "mean_bond_length_angstrom": 1.52, "formation_energy_ev_per_atom": -2.789, "bulk_modulus_gpa": 17.6, "shear_modulus_gpa": 11.761, "failures": [], "structure_from_the_learned_potential": {"cubic_cell_side_angstrom": 11.134, "positions_angstrom": {"B": [[7.646, 8.543, 2.916], [0.517, 5.941, 2.787], [10.422, 9.54, 8.391], [4.632, 9.651, 6.592], [0.962, 6.92, 4.946], [2.616, 5.428, 1.848], [5.637, 7.463, 6.38], [9.581, 0.617, 9.38], [2.634, 1.896, 0.621], [0.968, 4.096, 8.303], [5.132, 10.542, 8.754], [0.765, 7.913, 7.211], [0.854, 2.022, 7.027], [8.111, 11.055, 3.344], [7.225, 4.499, 3.096], [1.913, 6.256, 8.934]], "O": [[2.713, 6.916, 9.812], [7.555, 9.82, 3.354], [10.922, 4.805, 2.91], [0.015, 8.679, 1.286], [3.998, 1.86, 6.47], [1.408, 6.06, 1.741], [8.427, 3.469, 7.161], [10.111, 4.621, 5.483], [1.725, 10.252, 2.569], [2.959, 0.714, 4.351], [4.937, 8.534, 5.879], [3.554, 5.535, 0.872], [1.97, 6.028, 5.211], [6.322, 6.671, 5.497], [10.39, 10.854, 8.752], [8.226, 0.522, 9.35], [2.869, 4.702, 3.001], [7.276, 5.346, 8.558], [8.759, 9.412, 0.032], [1.499, 2.913, 7.855], [5.76, 2.7, 4.734], [10.207, 1.667, 10.025], [0.418, 9.094, 7.807], [3.871, 4.344, 5.451], [9.357, 0.196, 2.855], [5.542, 7.169, 7.699], [4.69, 10.585, 0.847], [7.154, 7.738, 9.66], [1.326, 6.886, 7.884], [3.48, 10.337, 6.362], [0.384, 6.948, 3.707], [10.813, 4.463, 7.998], [10.521, 2.159, 1.446], [7.161, 3.228, 2.609], [0.521, 7.808, 5.871], [0.284, 11.087, 0.466], [5.516, 10.085, 7.53], [0.499, 1.17, 3.658], [9.58, 2.723, 3.806], [4.391, 8.009, 0.327], [4.197, 6.666, 4.014], [5.618, 0.599, 9.163], [4.266, 9.796, 9.501], [1.774, 4.902, 9.051], [5.222, 1.434, 2.457], [3.915, 1.879, 0.148], [10.7, 2.254, 6.621], [5.769, 3.693, 7.146], [8.391, 5.063, 3.517], [9.38, 8.667, 8.631], [6.529, 7.779, 3.07], [5.188, 5.98, 10.014], [2.425, 1.558, 1.928], [2.315, 9.543, 0.12], [7.362, 0.906, 3.891], [7.009, 2.856, 9.304], [1.553, 2.18, 10.953], [1.522, 0.931, 6.573], [8.789, 8.041, 2.348], [9.473, 7.172, 10.964], [6.081, 5.207, 3.223], [6.559, 1.306, 0.254]], "Si": [[9.764, 4.316, 3.931], [2.998, 0.691, 5.969], [6.361, 2.058, 3.403], [8.638, 8.235, 9.994], [6.897, 1.338, 9.801], [1.1, 9.862, 1.123], [4.833, 3.145, 5.957], [5.095, 1.023, 0.909], [6.291, 6.545, 8.983], [7.112, 3.831, 8.027], [3.242, 5.409, 4.421], [3.931, 6.584, 10.833], [5.817, 6.637, 3.936], [1.923, 0.626, 3.141], [0.09, 1.522, 0.139], [10.253, 1.562, 2.929], [9.979, 3.705, 6.824], [3.918, 9.503, 11.061], [9.606, 8.346, 0.997]]}}, "structure_relaxed_by_dft": {"cubic_cell_side_angstrom": 11.176, "positions_angstrom": {"B": [[7.668, 8.564, 2.887], [0.536, 5.993, 2.818], [10.501, 9.603, 8.425], [4.552, 9.644, 6.64], [1.038, 6.976, 4.967], [2.631, 5.447, 1.861], [5.559, 7.449, 6.434], [9.646, 0.634, 9.42], [2.66, 1.901, 0.629], [0.945, 4.133, 8.337], [5.148, 10.552, 8.785], [0.85, 7.985, 7.245], [0.838, 2.056, 7.045], [8.159, 11.102, 3.305], [7.256, 4.509, 3.127], [1.932, 6.289, 8.979]], "O": [[2.751, 6.925, 9.861], [7.596, 9.869, 3.241], [10.963, 4.869, 2.949], [11.169, 8.727, 1.277], [3.995, 1.853, 6.472], [1.428, 6.095, 1.769], [8.44, 3.493, 7.187], [10.143, 4.64, 5.51], [1.703, 10.294, 2.573], [2.958, 0.694, 4.368], [4.798, 8.493, 5.955], [3.573, 5.561, 0.888], [1.998, 6.025, 5.222], [6.268, 6.687, 5.54], [10.454, 10.919, 8.777], [8.29, 0.532, 9.416], [2.873, 4.698, 3.006], [7.269, 5.339, 8.594], [8.78, 9.434, 0.015], [1.486, 2.957, 7.867], [5.789, 2.669, 4.762], [10.273, 1.689, 10.06], [0.456, 9.148, 7.848], [3.902, 4.336, 5.445], [9.413, 0.223, 2.848], [5.519, 7.159, 7.757], [4.693, 10.629, 0.857], [7.217, 7.757, 9.64], [1.379, 6.948, 7.929], [3.428, 10.378, 6.413], [0.431, 7.004, 3.742], [10.825, 4.491, 8.033], [10.571, 2.187, 1.446], [7.186, 3.235, 2.641], [0.669, 7.904, 5.89], [0.287, 11.148, 0.467], [5.471, 10.076, 7.55], [0.516, 1.205, 3.653], [9.637, 2.75, 3.814], [4.388, 8.048, 0.356], [4.2, 6.667, 3.99], [5.689, 0.552, 9.171], [4.276, 9.833, 9.559], [1.738, 4.94, 9.1], [5.255, 1.438, 2.463], [3.944, 1.884, 0.155], [10.714, 2.279, 6.657], [5.779, 3.681, 7.164], [8.427, 5.076, 3.541], [9.46, 8.727, 8.669], [6.56, 7.808, 3.137], [5.238, 6.029, 10.1], [2.457, 1.538, 1.932], [2.313, 9.587, 0.128], [7.403, 0.898, 3.881], [7.019, 2.836, 9.32], [1.573, 2.199, 11.013], [1.503, 0.968, 6.578], [8.783, 8.016, 2.296], [9.534, 7.202, 10.968], [6.114, 5.222, 3.265], [6.582, 1.287, 0.244]], "Si": [[9.807, 4.345, 3.953], [2.977, 0.689, 5.988], [6.391, 2.052, 3.421], [8.692, 8.264, 10.002], [6.936, 1.319, 9.834], [1.085, 9.908, 1.121], [4.85, 3.131, 5.97], [5.12, 1.021, 0.916], [6.314, 6.56, 9.023], [7.116, 3.826, 8.054], [3.262, 5.402, 4.423], [3.959, 6.614, 10.896], [5.822, 6.655, 3.96], [1.931, 0.623, 3.147], [0.104, 1.546, 0.141], [10.305, 1.589, 2.931], [9.992, 3.732, 6.853], [3.919, 9.541, 11.116], [9.631, 8.366, 0.974]]}}, "run_times": ["melt and quench on the learned potential PET-MAD-S 1.6, 6 runs (97 atoms): 3,060 to 8,305 s each on 4 vCPUs (AMD EPYC, Intel Xeon).", "r²SCAN+rVV10 relaxation in VASP, 6 runs (97 atoms): 259 to 759 s each on 16 vCPUs (AMD EPYC, Intel Xeon).", "r²SCAN response to a field in VASP, 4 runs (97 atoms): 766 to 1,825 s each on 16 vCPUs (AMD EPYC, Intel Xeon).", "r²SCAN response to a field in VASP (again, by damped steps, as the Born charges had missed their sum rule) (97 atoms): 1,019 s on 16 vCPUs (Intel Xeon).", "r²SCAN+rVV10 force constants in VASP, 4 runs (97 atoms): 427 to 694 s each on 16 vCPUs (AMD EPYC, Intel Xeon).", "r²SCAN+rVV10 elastic constants in VASP, 6 runs (97 atoms): 722 to 1,145 s each on 16 vCPUs (AMD EPYC, Intel Xeon).", "HSE06 levels in VASP, 4 runs (97 atoms): 102 to 140 s each on 16 vCPUs (AMD EPYC).", "r²SCAN optical spectrum in VASP, 4 runs (97 atoms): 299 to 414 s each on 16 vCPUs (AMD EPYC, Intel Xeon)."]}